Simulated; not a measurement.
{"formula": "KInSe2", "space_group": "C2/c", "property": "relaxed structure and ground state", "method": {"name": "PBE", "program": "VASP 6.6.1", "in_general": "The crystal is relaxed with density functional theory in VASP, a plane-wave PAW code, using PBE, a GGA functional, with spin. DFT starts from a learned potential's guess (PET-MAD or PET-OMat) where that lies near the starting structure, and from the starting structure too where the guess goes far. A few collinear magnetic orders are tried wherever a moment survives, and the relaxation keeps the starting symmetry unless such an order lowers it. All this is at 0 K, for perfectly ordered crystals, without zero-point energy, spin–orbit coupling, a Hubbard U or long-range dispersion forces. VASP gives the energies, forces and stresses, and our own optimiser moves the atoms and the cell, with the stress corrected for the finite cutoff."}, "values": {"volume_Å3_per_atom": 33.42, "density_g_per_cm3": 3.87, "formation_energy_eV_per_atom": -0.916, "band_gap_eV": 1.46, "least_direct_gap_eV": 1.47, "magnetic_order": "none"}, "structure": {"cell": {"a": 11.676, "b": 11.675, "c": 15.963, "beta": 100.59}, "sites": [["K", "8f", 0.0342, 0.1872, 0.3862], ["K", "8f", 0.2179, 0.4377, 0.1207], ["In", "8f", 0.1004, 0.1889, 0.6563], ["In", "8f", 0.1477, 0.4371, 0.8436], ["Se", "4e", 0, 0.4243, 0.25], ["Se", "4e", 0, 0.9498, 0.25], ["Se", "8f", 0.0495, 0.3133, 0.9467], ["Se", "8f", 0.2001, 0.0619, 0.5547], ["Se", "8f", 0.2373, 0.1873, 0.25]], "relaxed_in": "PBE", "starting_structure": "a measured one from the Crystallography Open Database", "before_relaxation": {"space_group": "C2/c", "cell": {"a": 11.414, "b": 11.41, "c": 15.586, "beta": 100.6}, "sites": [["K", "8f", 0.0329, 0.1867, 0.3866], ["K", "8f", 0.2174, 0.4385, 0.1175], ["In", "8f", 0.1005, 0.1884, 0.656], ["In", "8f", 0.1477, 0.4368, 0.8438], ["Se", "4e", 0, 0.425, 0.25], ["Se", "4e", 0, 0.9499, 0.25], ["Se", "8f", 0.0493, 0.3126, 0.9466], ["Se", "8f", 0.2007, 0.0619, 0.5547], ["Se", "8f", 0.2372, 0.1881, 0.2497]]}}, "measured": ["Measured at an unlisted temperature: a = 11.414 Å, b = 11.410 Å, c = 15.586 Å and β = 100.60° (Hua Hsueh Hsueh Pao 58, 1005, 2000; COD 1526917). The relaxed volume is 7.2% larger. In the measured cell, the relaxed fractional coordinates put every atom within 0.05 Å of its measured place."], "notes_on_the_results": {"notes": ["Relaxed KInSe₂: space group C2/c, 32 atoms in the primitive cell, 33.42 Å³ per atom, 3.87 g/cm³", "Neighbours: K1 has 6 Se (2 at 3.35 and 4 at 3.50 Å) [distorted KSe₆ trigonal prism]. K2 has 6 Se at 3.42 to 3.56 Å [distorted KSe₆ trigonal prism; 2 more Se at 4.26 Å]. In1 and In2 have 4 Se at 2.61 to 2.62 Å [InSe₄ tetrahedron, angles 104 to 113°]. Se1, Se2 and Se5 have 2 In at 2.62 Å (104° apart) and 4 K at 3.50 to 3.56 Å. Se3 and Se4 have 2 In at 2.61 to 2.62 Å (103 to 105° apart) and 2 K at 3.35 to 3.44 Å.", "Formation energy: −0.916 eV per atom, from bcc K (space group Im-3m), tetragonal In (space group I4/mmm) and trigonal Se (space group P3_121).", "Magnetism: no moments survive from a start with parallel spins.", "Band gap (PBE): 1.46 eV, indirect, from a point near k = (0.18, 0.18, −0.12) to Γ. At their nearest, the two edges' k-points lie 0.14 Å⁻¹ apart. The least direct gap is 1.47 eV, at Γ. Here k is in the reciprocal axes of the conventional cell."]}, "run_times": {"this_calculation": ["The learned potential PET-MAD, first guess at the structure, which DFT may not use (32 atoms): 15 s on 4 vCPUs (AMD EPYC).", "VASP, PBE single point, 2 runs (32 atoms): 2.2 min (9 k-points, spin-polarised, light settings) and 8.5 min (24 k-points) on 32 vCPUs (Intel Xeon).", "The learned potential PET-OMat, finite-difference Hessian to precondition DFT's relaxation (32 atoms): 13 s on 4 vCPUs (AMD EPYC).", "VASP, PBE relaxation (32 atoms, 9 k-points, 3 steps): 5.2 min on 32 vCPUs (Intel Xeon).", "VASP, PBE single point with band energies (32 atoms, 12 k-points, bands at 102 k-points): 33 min on 32 vCPUs (AMD EPYC).", "Together these used 26 vCPU-hours."]}}